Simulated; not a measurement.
{"series": "W in elemental metals, on the host's site", "what_changes": "the host", "about": "These values are gathered from the members' own records, and the series may have further members that aren't given here. A pair of members is compared in the methods that have both. The methods disagree on it if two put it in opposite orders, each by more than any stated margin, and it's otherwise too close to tell if one is within that margin. Signs are counted likewise. A percentage is null where the mean size is within the margin. Agreement between methods doesn't show that they're right.", "quantities": [{"quantity": "the solution energy from the guest's element, with the replaced atom going to its own pure element, in eV", "methods_and_checks": [{"for": ["Al", "Ti", "Cu", "Zr", "Nb", "Mo", "Ru", "Rh", "Ag", "Hf", "Ta", "Re", "Os", "Ir", "Au"], "about": "Calculated in the DFT code at 0 K, at r²SCAN's structures, which began from a learned potential's search. The other methods are single points. These solution energies haven't been checked against measurements."}, {"for": ["V", "Co", "fcc Co", "Ni", "Pd", "Pt"], "about": "The other methods are single points. These solution energies haven't been checked against measurements."}], "members": [{"member": "Al", "r²SCAN": -0.35, "PBEsol": -0.18, "RPBE": -0.15, "optB86b-vdW": -0.14}, {"member": "Ti", "r²SCAN": 0.82, "PBEsol": 0.74, "RPBE": 0.75, "optB86b-vdW": 0.69}, {"member": "V"}, {"member": "Co"}, {"member": "fcc Co"}, {"member": "Ni"}, {"member": "Cu", "r²SCAN": 2.23, "PBEsol": 2.11, "RPBE": 2.15, "optB86b-vdW": 2.1}, {"member": "Zr", "r²SCAN": 1.58, "PBEsol": 1.41, "RPBE": 1.42, "optB86b-vdW": 1.36}, {"member": "Nb", "r²SCAN": -0.04, "PBEsol": -0.07, "RPBE": -0.05, "optB86b-vdW": -0.08}, {"member": "Mo", "r²SCAN": 0.0, "PBEsol": -0.01, "RPBE": -0.01, "optB86b-vdW": -0.01}, {"member": "Ru", "r²SCAN": -0.25, "PBEsol": -0.28, "RPBE": -0.27, "optB86b-vdW": -0.28}, {"member": "Rh", "r²SCAN": -1.12, "PBEsol": -1.1, "RPBE": -1.07, "optB86b-vdW": -1.11}, {"member": "Pd"}, {"member": "Ag", "r²SCAN": 3.61, "PBEsol": 3.1, "RPBE": 3.5, "optB86b-vdW": 3.33}, {"member": "Hf", "r²SCAN": 1.43, "PBEsol": 1.34, "RPBE": 1.34, "optB86b-vdW": 1.29}, {"member": "Ta", "r²SCAN": -0.2, "PBEsol": -0.17, "RPBE": -0.17, "optB86b-vdW": -0.17}, {"member": "Re", "r²SCAN": 0.62, "PBEsol": 0.52, "RPBE": 0.51, "optB86b-vdW": 0.49}, {"member": "Os", "r²SCAN": -0.31, "PBEsol": -0.32, "RPBE": -0.32, "optB86b-vdW": -0.36}, {"member": "Ir", "r²SCAN": -1.3, "PBEsol": -1.33, "RPBE": -1.26, "optB86b-vdW": -1.3}, {"member": "Pt"}, {"member": "Au", "r²SCAN": 2.28, "PBEsol": 1.78, "RPBE": 2.19, "optB86b-vdW": 1.96}]}, {"quantity": "the migration barrier of the guest and a vacancy as a pair, along the easiest direction, in eV", "methods_and_checks": [{"for": ["Al", "Ti", "Cu", "Zr", "Nb", "Mo", "Ru", "Rh", "Ag", "Hf", "Ta", "Re", "Os", "Ir", "Au"], "about": "Calculated in the DFT code at 0 K, at r²SCAN's structures, which began from a learned potential's search. The other methods are single points. In metals, solutes' activation energies by vacancies were on average 6% off the measured ones, and their differences 74%. That misses our mark for the differences."}, {"for": ["V", "Co", "fcc Co", "Ni", "Pd", "Pt"], "about": "The other methods are single points. In metals, solutes' activation energies by vacancies were on average 6% off the measured ones, and their differences 74%. That misses our mark for the differences."}], "members": [{"member": "Al", "r²SCAN": 2.76, "PBEsol": 2.49, "RPBE": 2.38, "optB86b-vdW": 2.42}, {"member": "Ti", "note": "Its own record lists a doubt.", "r²SCAN": 0.61, "PBEsol": 0.55, "RPBE": 0.6, "optB86b-vdW": 0.55}, {"member": "V"}, {"member": "Co"}, {"member": "fcc Co"}, {"member": "Ni"}, {"member": "Cu", "r²SCAN": 1.15, "PBEsol": 1.13, "RPBE": 1.11, "optB86b-vdW": 1.08}, {"member": "Zr", "r²SCAN": 0.89, "PBEsol": 0.79, "RPBE": 0.81, "optB86b-vdW": 0.77}, {"member": "Nb", "r²SCAN": 1.47, "PBEsol": 1.41, "RPBE": 1.35, "optB86b-vdW": 1.38}, {"member": "Mo", "r²SCAN": 1.64, "PBEsol": 1.47, "RPBE": 1.44, "optB86b-vdW": 1.42}, {"member": "Ru", "r²SCAN": 2.34, "PBEsol": 2.42, "RPBE": 2.14, "optB86b-vdW": 2.28}, {"member": "Rh", "r²SCAN": 2.27, "PBEsol": 2.29, "RPBE": 2.1, "optB86b-vdW": 2.2}, {"member": "Pd"}, {"member": "Ag", "r²SCAN": 1.09, "PBEsol": 1.4, "RPBE": 1.12, "optB86b-vdW": 1.28}, {"member": "Hf", "r²SCAN": 0.93, "PBEsol": 0.85, "RPBE": 0.86, "optB86b-vdW": 0.83}, {"member": "Ta", "r²SCAN": 1.52, "PBEsol": 1.52, "RPBE": 1.39, "optB86b-vdW": 1.48}, {"member": "Re", "r²SCAN": 1.67, "PBEsol": 1.77, "RPBE": 1.61, "optB86b-vdW": 1.72}, {"member": "Os", "r²SCAN": 3.26, "PBEsol": 3.28, "RPBE": 3.01, "optB86b-vdW": 3.1}, {"member": "Ir", "r²SCAN": 3.09, "PBEsol": 3.13, "RPBE": 2.89, "optB86b-vdW": 3.0}, {"member": "Pt"}, {"member": "Au", "r²SCAN": 1.48, "PBEsol": 1.89, "RPBE": 1.49, "optB86b-vdW": 1.71}]}, {"quantity": "the activation energy with equilibrium vacancies, in eV", "methods_and_checks": [{"for": ["Al", "Ti", "Cu", "Zr", "Nb", "Mo", "Ru", "Rh", "Ag", "Hf", "Ta", "Re", "Os", "Ir", "Au"], "about": "Calculated in the DFT code at 0 K, at r²SCAN's structures, which began from a learned potential's search. The other methods are single points. In metals, solutes' activation energies by vacancies were on average 6% off the measured ones, and their differences 74%. That misses our mark for the differences."}, {"for": ["V", "Co", "fcc Co", "Ni", "Pd", "Pt"], "about": "The other methods are single points. In metals, solutes' activation energies by vacancies were on average 6% off the measured ones, and their differences 74%. That misses our mark for the differences."}], "members": [{"member": "Al", "r²SCAN": 3.43, "PBEsol": 3.15, "RPBE": 2.9, "optB86b-vdW": 2.91}, {"member": "Ti", "note": "Its own record lists a doubt.", "r²SCAN": 2.81, "PBEsol": 2.65, "RPBE": 2.58, "optB86b-vdW": 2.61}, {"member": "V"}, {"member": "Co"}, {"member": "fcc Co"}, {"member": "Ni"}, {"member": "Cu", "r²SCAN": 2.26, "PBEsol": 2.33, "RPBE": 2.05, "optB86b-vdW": 2.18}, {"member": "Zr", "r²SCAN": 2.98, "PBEsol": 2.79, "RPBE": 2.69, "optB86b-vdW": 2.76}, {"member": "Nb", "r²SCAN": 4.17, "PBEsol": 4.2, "RPBE": 3.88, "optB86b-vdW": 4.1}, {"member": "Mo", "r²SCAN": 4.75, "PBEsol": 4.45, "RPBE": 4.23, "optB86b-vdW": 4.32}, {"member": "Ru", "r²SCAN": 5.15, "PBEsol": 5.45, "RPBE": 4.78, "optB86b-vdW": 5.2}, {"member": "Rh", "r²SCAN": 4.18, "PBEsol": 4.5, "RPBE": 3.89, "optB86b-vdW": 4.29}, {"member": "Pd"}, {"member": "Ag", "r²SCAN": 1.91, "PBEsol": 2.4, "RPBE": 1.73, "optB86b-vdW": 2.21}, {"member": "Hf", "r²SCAN": 3.27, "PBEsol": 3.07, "RPBE": 2.95, "optB86b-vdW": 3.02}, {"member": "Ta", "r²SCAN": 4.59, "PBEsol": 4.69, "RPBE": 4.24, "optB86b-vdW": 4.57}, {"member": "Re", "r²SCAN": 4.81, "PBEsol": 5.16, "RPBE": 4.65, "optB86b-vdW": 4.96}, {"member": "Os", "r²SCAN": 6.5, "PBEsol": 6.74, "RPBE": 6.07, "optB86b-vdW": 6.41}, {"member": "Ir", "r²SCAN": 4.85, "PBEsol": 5.11, "RPBE": 4.45, "optB86b-vdW": 4.85}, {"member": "Pt"}, {"member": "Au", "r²SCAN": 1.83, "PBEsol": 2.49, "RPBE": 1.7, "optB86b-vdW": 2.27}]}, {"quantity": "the binding energy of the lowest pair of the guest and a vacancy, positive where they attract, in eV", "methods_and_checks": [{"for": ["Al", "Ti", "Cu", "Zr", "Nb", "Mo", "Ru", "Rh", "Ag", "Hf", "Ta", "Re", "Os", "Ir", "Au"], "about": "Calculated in the DFT code at 0 K, at r²SCAN's structures, which began from a learned potential's search. The other methods are single points. In metals, solutes' activation energies by vacancies were on average 6% off the measured ones, and their differences 74%. That misses our mark for the differences."}, {"for": ["V", "Co", "fcc Co", "Ni", "Pd", "Pt"], "about": "The other methods are single points. In metals, solutes' activation energies by vacancies were on average 6% off the measured ones, and their differences 74%. That misses our mark for the differences."}], "members": [{"member": "Al", "r²SCAN": 0.06, "PBEsol": 0.04, "RPBE": 0.03, "optB86b-vdW": 0.03}, {"member": "Ti", "note": "Its own record lists a doubt.", "r²SCAN": 0.15, "PBEsol": 0.11, "RPBE": 0.11, "optB86b-vdW": 0.12}, {"member": "V"}, {"member": "Co"}, {"member": "fcc Co"}, {"member": "Ni"}, {"member": "Cu", "r²SCAN": 0.05, "PBEsol": 0.06, "RPBE": 0.03, "optB86b-vdW": 0.04}, {"member": "Zr", "r²SCAN": 0.2, "PBEsol": 0.18, "RPBE": 0.17, "optB86b-vdW": 0.17}, {"member": "Nb", "r²SCAN": 0.09, "PBEsol": 0.07, "RPBE": 0.08, "optB86b-vdW": 0.08}, {"member": "Mo", "r²SCAN": 0.0, "PBEsol": 0.0, "RPBE": 0.0, "optB86b-vdW": 0.0}, {"member": "Ru", "r²SCAN": 0.01, "PBEsol": 0.01, "RPBE": 0.01, "optB86b-vdW": 0.01}, {"member": "Rh", "r²SCAN": -0.06, "PBEsol": -0.04, "RPBE": -0.03, "optB86b-vdW": -0.04}, {"member": "Pd"}, {"member": "Ag", "r²SCAN": 0.02, "PBEsol": -0.01, "RPBE": 0.02, "optB86b-vdW": 0.01}, {"member": "Hf", "r²SCAN": 0.18, "PBEsol": 0.13, "RPBE": 0.16, "optB86b-vdW": 0.13}, {"member": "Ta", "r²SCAN": 0.1, "PBEsol": 0.1, "RPBE": 0.1, "optB86b-vdW": 0.1}, {"member": "Re", "r²SCAN": 0.11, "PBEsol": 0.11, "RPBE": 0.1, "optB86b-vdW": 0.09}, {"member": "Os", "r²SCAN": 0.03, "PBEsol": 0.02, "RPBE": 0.01, "optB86b-vdW": 0.0}, {"member": "Ir", "r²SCAN": -0.1, "PBEsol": -0.14, "RPBE": -0.08, "optB86b-vdW": -0.09}, {"member": "Pt"}, {"member": "Au", "r²SCAN": 0.08, "PBEsol": 0.06, "RPBE": 0.08, "optB86b-vdW": 0.05}]}]}